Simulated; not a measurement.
{"formula": "MgNi2TeO6", "space_group": "P2_1/c", "property": "infrared spectrum", "method": {"name": "r²SCAN+U (U = 2.4 eV on Ni), from the harmonic vibrations at Γ and the Born charges, with those charges from Berry phases, and with the electronic permittivity in HSE06", "program": "dft", "known_error": "In our tests of r²SCAN on 200 measured infrared and Raman lines of 41 crystals, half of the frequencies were within 1.6% and nine in ten within 7%, soft ones worst, but no intensity was compared with a measurement; none of those tests was on a magnet."}, "notes": ["By symmetry, the optical modes are 12Ag + 12Bg, seen in Raman spectra alone; and 17Au + 16Bu, seen in infrared spectra alone.", "Only a few kinds of bond are examined in naming a mode's motion, so it may also stretch others.", "The lines are at their harmonic, transverse frequencies. Stability away from Γ wasn't calculated. Intensities are areas, averaged over directions and for a mole of the formula as it's written. A relative one has the largest as 100, and is null where symmetry forbids the line. Brackets give the direction of the field that is absorbed. Only the main shares of the kinetic energy are given.", "The values leave out spin–orbit coupling.", "The remaining notes are on the crystal's structure and ground state.", "In our tests on oxides of divalent Mn or Ni, the gap in r²SCAN with a U was mostly too narrow, by up to 1.8 eV.", "r²SCAN+U can choose the wrong magnetic order, or give one to a crystal that really has none."], "caution": "Some of these results are doubtful; see the notes after them.", "structure": {"cell": {"a": 5.149, "b": 5.248, "c": 9.221, "beta": 123.11}, "sites": [["Mg", "2a", 0, 0, 0], ["Ni", "4e", 0.2022, 0.0445, 0.7055], ["Te", "2d", 0.5, 0, 0.5], ["O", "4e", 0.1476, 0.1799, 0.4672], ["O", "4e", 0.2185, 0.7115, 0.3947], ["O", "4e", 0.4111, 0.1039, 0.277]], "relaxed_in": "r²SCAN+U (U = 2.4 eV on Ni)", "starting_structure": "a calculated one from the Alexandria database"}, "values": {"infrared_active_lines": 33, "strongest_line_cm-1": 423, "its_intensity_km_per_mol": 574, "total_intensity_km_per_mol": 5954, "highest_polar_longitudinal_frequency_cm-1": 809, "lines": [{"frequency_cm-1": 103, "symmetry": "Bu (⊥ b)", "relative_intensity": 67, "raman_active": false, "kinetic_energy": "Mg 82%"}, {"frequency_cm-1": 108, "symmetry": "Au (∥ b)", "relative_intensity": 0, "raman_active": false, "kinetic_energy": "Mg 88%"}, {"frequency_cm-1": 131, "symmetry": "Bu (⊥ b)", "relative_intensity": 2, "raman_active": false, "kinetic_energy": "Te 64%, O 28%"}, {"frequency_cm-1": 132, "symmetry": "Au (∥ b)", "relative_intensity": 0, "raman_active": false, "kinetic_energy": "Te 49%, Ni 33%, O 17%"}, {"frequency_cm-1": 137, "symmetry": "Ag", "relative_intensity": null, "raman_active": true, "kinetic_energy": "Ni 80%, O 20%"}, {"frequency_cm-1": 144, "symmetry": "Au (∥ b)", "relative_intensity": 12, "raman_active": false, "kinetic_energy": "Ni 72%"}, {"frequency_cm-1": 152, "symmetry": "Bu (⊥ b)", "relative_intensity": 1, "raman_active": false, "kinetic_energy": "Ni 70%, Mg 17%"}, {"frequency_cm-1": 174, "symmetry": "Bg", "relative_intensity": null, "raman_active": true, "kinetic_energy": "Ni 81%, O 19%"}, {"frequency_cm-1": 177, "symmetry": "Ag", "relative_intensity": null, "raman_active": true, "kinetic_energy": "Ni 56%, O 44%"}, {"frequency_cm-1": 181, "symmetry": "Au (∥ b)", "relative_intensity": 0, "raman_active": false, "kinetic_energy": "Te 65%, O 24%"}, {"frequency_cm-1": 190, "symmetry": "Bg", "relative_intensity": null, "raman_active": true, "kinetic_energy": "Ni 92%"}, {"frequency_cm-1": 197, "symmetry": "Au (∥ b)", "relative_intensity": 10, "raman_active": false, "kinetic_energy": "Ni 49%, Mg 27%"}, {"frequency_cm-1": 206, "symmetry": "Ag", "relative_intensity": null, "raman_active": true, "kinetic_energy": "Ni 89%"}, {"frequency_cm-1": 221, "symmetry": "Au (∥ b)", "relative_intensity": 2, "raman_active": false, "kinetic_energy": "Ni 38%, Mg 35%, Te 18%"}, {"frequency_cm-1": 223, "symmetry": "Bu (⊥ b)", "relative_intensity": 38, "raman_active": false, "kinetic_energy": "Ni 59%, O 22%, Te 17%"}, {"frequency_cm-1": 229, "symmetry": "Bu (⊥ b)", "relative_intensity": 0, "raman_active": false, "kinetic_energy": "Mg 49%, Ni 38%"}, {"frequency_cm-1": 239, "symmetry": "Bg", "relative_intensity": null, "raman_active": true, "kinetic_energy": "Ni 83%, O 17%"}, {"frequency_cm-1": 261, "symmetry": "Bg", "relative_intensity": null, "raman_active": true, "kinetic_energy": "O 79%, Ni 21%"}, {"frequency_cm-1": 267, "symmetry": "Au (∥ b)", "relative_intensity": 9, "raman_active": false, "kinetic_energy": "O 76%"}, {"frequency_cm-1": 280, "symmetry": "Ag", "relative_intensity": null, "raman_active": true, "kinetic_energy": "Ni 54%, O 46%"}, {"frequency_cm-1": 281, "symmetry": "Bu (⊥ b)", "relative_intensity": 85, "raman_active": false, "kinetic_energy": "O 35%, Mg 30%, Ni 26%"}, {"frequency_cm-1": 303, "symmetry": "Au (∥ b)", "relative_intensity": 9, "raman_active": false, "kinetic_energy": "O 48%, Ni 24%"}, {"frequency_cm-1": 314, "symmetry": "Ag", "relative_intensity": null, "raman_active": true, "kinetic_energy": "O 92%"}, {"frequency_cm-1": 318, "symmetry": "Bg", "relative_intensity": null, "raman_active": true, "kinetic_energy": "O 90%"}, {"frequency_cm-1": 329, "symmetry": "Bu (⊥ b)", "relative_intensity": 42, "raman_active": false, "kinetic_energy": "O 69%, Te 23%"}, {"frequency_cm-1": 330, "symmetry": "Bg", "relative_intensity": null, "raman_active": true, "kinetic_energy": "O 98%"}, {"frequency_cm-1": 341, "symmetry": "Ag", "relative_intensity": null, "raman_active": true, "kinetic_energy": "O 93%"}, {"frequency_cm-1": 352, "symmetry": "Au (∥ b)", "relative_intensity": 16, "raman_active": false, "kinetic_energy": "O 74%"}, {"frequency_cm-1": 355, "symmetry": "Bu (⊥ b)", "relative_intensity": 62, "raman_active": false, "kinetic_energy": "O 57%, Te 30%"}, {"frequency_cm-1": 355, "symmetry": "Au (∥ b)", "relative_intensity": 32, "raman_active": false, "kinetic_energy": "O 69%, Te 16%"}, {"frequency_cm-1": 382, "symmetry": "Bu (⊥ b)", "relative_intensity": 17, "raman_active": false, "kinetic_energy": "O 76%, Te 17%"}, {"frequency_cm-1": 416, "symmetry": "Au (∥ b)", "relative_intensity": 8, "raman_active": false, "kinetic_energy": "O 71%"}, {"frequency_cm-1": 423, "symmetry": "Bu (⊥ b)", "relative_intensity": 100, "raman_active": false, "kinetic_energy": "O 51%, Mg 21%, Ni 19%"}, {"frequency_cm-1": 433, "symmetry": "Bu (⊥ b)", "relative_intensity": 87, "raman_active": false, "kinetic_energy": "O 87%"}, {"frequency_cm-1": 438, "symmetry": "Ag", "relative_intensity": null, "raman_active": true, "kinetic_energy": "O 98%"}, {"frequency_cm-1": 444, "symmetry": "Au (∥ b)", "relative_intensity": 44, "raman_active": false, "kinetic_energy": "O 50%, Mg 44%"}, {"frequency_cm-1": 451, "symmetry": "Bg", "relative_intensity": null, "raman_active": true, "kinetic_energy": "O 95%"}, {"frequency_cm-1": 478, "symmetry": "Au (∥ b)", "relative_intensity": 49, "raman_active": false, "kinetic_energy": "O 65%, Te 20%"}, {"frequency_cm-1": 479, "symmetry": "Ag", "relative_intensity": null, "raman_active": true, "kinetic_energy": "O 98%"}, {"frequency_cm-1": 493, "symmetry": "Bu (⊥ b)", "relative_intensity": 48, "raman_active": false, "kinetic_energy": "O 45%, Mg 40%"}, {"frequency_cm-1": 494, "symmetry": "Bg", "relative_intensity": null, "raman_active": true, "kinetic_energy": "O 97%"}, {"frequency_cm-1": 515, "symmetry": "Bu (⊥ b)", "relative_intensity": 34, "raman_active": false, "kinetic_energy": "O 90%"}, {"frequency_cm-1": 528, "symmetry": "Ag", "relative_intensity": null, "raman_active": true, "kinetic_energy": "O 99%"}, {"frequency_cm-1": 548, "symmetry": "Bg", "relative_intensity": null, "raman_active": true, "kinetic_energy": "O 99%"}, {"frequency_cm-1": 549, "symmetry": "Au (∥ b)", "relative_intensity": 16, "raman_active": false, "kinetic_energy": "O 85%"}, {"frequency_cm-1": 582, "symmetry": "Ag", "relative_intensity": null, "raman_active": true, "kinetic_energy": "O 100%", "motion": "stretches Te–O"}, {"frequency_cm-1": 600, "symmetry": "Bg", "relative_intensity": null, "raman_active": true, "kinetic_energy": "O 100%", "motion": "stretches Te–O"}, {"frequency_cm-1": 612, "symmetry": "Bu (⊥ b)", "relative_intensity": 10, "raman_active": false, "kinetic_energy": "O 92%", "motion": "stretches Te–O"}, {"frequency_cm-1": 615, "symmetry": "Au (∥ b)", "relative_intensity": 83, "raman_active": false, "kinetic_energy": "O 88%", "motion": "stretches Te–O"}, {"frequency_cm-1": 626, "symmetry": "Ag", "relative_intensity": null, "raman_active": true, "kinetic_energy": "O 100%", "motion": "stretches Te–O"}, {"frequency_cm-1": 669, "symmetry": "Bu (⊥ b)", "relative_intensity": 48, "raman_active": false, "kinetic_energy": "O 92%", "motion": "stretches Te–O"}, {"frequency_cm-1": 683, "symmetry": "Au (∥ b)", "relative_intensity": 2, "raman_active": false, "kinetic_energy": "O 84%", "motion": "stretches Te–O"}, {"frequency_cm-1": 685, "symmetry": "Bg", "relative_intensity": null, "raman_active": true, "kinetic_energy": "O 98%", "motion": "stretches Te–O"}, {"frequency_cm-1": 739, "symmetry": "Bg", "relative_intensity": null, "raman_active": true, "kinetic_energy": "O 100%", "motion": "stretches Te–O and Mg–O"}, {"frequency_cm-1": 740, "symmetry": "Ag", "relative_intensity": null, "raman_active": true, "kinetic_energy": "O 100%", "motion": "stretches Te–O"}, {"frequency_cm-1": 759, "symmetry": "Bu (⊥ b)", "relative_intensity": 67, "raman_active": false, "kinetic_energy": "O 85%", "motion": "stretches Mg–O and Te–O"}, {"frequency_cm-1": 761, "symmetry": "Au (∥ b)", "relative_intensity": 36, "raman_active": false, "kinetic_energy": "O 85%", "motion": "stretches Mg–O and Te–O"}]}, "ground_state": {"method": "r²SCAN+U", "program": "dft", "energy_above_hull_meV_per_atom": 68, "magnetic_order": "antiferromagnetic"}, "notes_on_the_results": {"notes": ["Those differ slightly, which adds to the error of any difference between the runs, and can by itself fail a check.", "The field's k-mesh was a little too coarse. So HSE06's response is corrected by half of the change that PBEsol+U shows from that mesh to a converged one, since HSE06's electronic permittivity changed by about that share in our tests. Uncorrected, the mean electronic permittivity is 3.88. In our tests HSE06's electronic permittivity was 5% below the measured one in MnO, and 7 to 25% below PBEsol+U's in four oxides.", "The second strongest line, at 433 cm⁻¹, is 87% as strong as the strongest, so a small error could make them change places.", "The Born charges, as means over directions and each element's atoms, are 2.33 for Mg, 2.14 for Ni, 4.99 for Te and −1.93 for O. A line's dipole needn't follow from the mean Born charges, since their principal values run from −2.45 to −1.42 for O.", "The remaining notes are on the crystal's structure and ground state.", "The crystal lies 68 meV per atom above another structure of this formula, one from our own calculations in space group R3."]}, "run_times": {"this_property": ["r²SCAN+U finite-difference Γ-point phonons with their ground state (20 atoms, 48 k-points, spin-polarised): 8.6 min on 16 vCPUs (AMD EPYC).", "r²SCAN+U single point with Berry-phase polarisation, 31 runs (20 atoms, 75 k-points, spin-polarised): 16 to 29 s each on 16 vCPUs (AMD EPYC), summing to 11 min.", "HSE06 single point (20 atoms, 12 k-points, spin-polarised): 36 s on 16 vCPUs (AMD EPYC).", "HSE06 DFPT permittivity and Born charges with their ground state (20 atoms, 12 k-points, spin-polarised): 24 min on 16 vCPUs (AMD EPYC).", "PBEsol+U single point (20 atoms, 48 k-points, spin-polarised): 19 s on 4 vCPUs (AMD EPYC).", "PBEsol+U single point (20 atoms, 200 k-points, spin-polarised): 26 s on 16 vCPUs (AMD EPYC).", "PBEsol+U single point with band energies, 2 runs (20 atoms, 200 k-points, spin-polarised): 27 s (bands at 19 k-points) and 43 s (bands at 102 k-points) on 16 vCPUs (AMD EPYC).", "PBEsol+U DFPT permittivity and Born charges with their ground state (20 atoms, 12 k-points, spin-polarised): 1.7 min on 16 vCPUs (AMD EPYC).", "PBEsol+U DFPT permittivity and Born charges with their ground state (20 atoms, 72 k-points, further k-points of its own for the field's response, spin-polarised): 97 s on 16 vCPUs (AMD EPYC).", "Together these used 13 vCPU-hours."]}}